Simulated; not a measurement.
{"capacitor": "A film of wurtzite Al₀.₆₇Sc₀.₃₃N (0001), 8 cation planes thick, at the polar bulk's lattice, between Pt(111) electrodes, with Ru in place of the metal of the electrode's first plane at the top face", "model": "It's a periodic stack at 0 K, which starts as one domain with abrupt, coherent interfaces, though the search may move their outermost anions. One slab of the electrode joins the film's top to the next image's bottom, which shorts the capacitor. The cell's area is 27.6 Å², each plane has 3 of the film's cations, and the electrodes are strained onto it. The alloy is one ordered arrangement, with the same composition in every layer, and its rarer cations in zigzag chains of neighbours across the film, so its gap can differ from a random alloy's. Unless a change is named, the film starts stoichiometric, in whole bilayers. Polarisation is counted from the flat, layered form's, so it points to the metal-polar face.", "method": "Plane-wave PAW DFT in VASP 6.6.1 at 520 eV, with 6 irreducible k-points, Gaussian smearing of 0.15 eV and no spin. For each face the learned potential PET-MAD proposed structures, from a basin-hopping search of the registry and the outermost atoms' places, at one orientation of the electrode. Where it found several low ones, they were ranked by three DFT steps each, in a film of 6 cation planes whose middle was held as in the bulk. The whole stack's atoms and its third cell vector were then relaxed in r²SCAN+rVV10, with PET-MAD proposing the steps. Every other method is a single point on that structure. A barrier is the distance from the Fermi level to the film's band edge, extrapolated to its outermost cations along the straight line of the electrostatic potential at its middle's atoms, whose slope is the field. In a polar (001) fluorite that line is fitted with a tail from each face, which falls to 31% a plane, so its field is the one that the middle would have without the faces' distortions. r²SCAN+rVV10's edges are those of a crystal that repeats the film's middle, on a Γ-centred mesh and without spin–orbit coupling. Each other method's edges are those, moved by its difference from r²SCAN+rVV10 in the bulk. r²SCAN+rVV10, PBEsol, LDA and RPBE, whose gaps are too small, are each self-consistent in the whole stack, as is TASK, whose gap is wider. The values with HSE06's edges keep r²SCAN+rVV10's potential and Fermi level in the stack. The polarisation is the Berry phase of the crystal that repeats the middle, and the displacement field adds the electrons' response to the film's field, by PBEsol's optical permittivity. A layer's offset is null where it lacks a fifth or more of the bulk's anions. A contact is a pair within 1.2 times the sum of its covalent radii, and isn't a bond where anions lie between two metals.", "known_errors": "These ideal interfaces miss our marks against measured ones, which are rough, oxidised and full of defects. Our 52 barriers with HSE06's edges are a mean of 0.6 eV (28%) off, counting three that we couldn't calculate as wholly wrong, and their changes between electrodes 0.47 eV (94%), with 71% of signs right. In GaN the Fermi level always came out too near the valence band, by up to 1.2 eV. In our own tests, HSE06 in the whole stack differed from its edges alone by a mean of 0.15 eV, and by up to 0.7 (25%). An electrode twice as thick moved two stacks' barriers by up to 0.07 eV (3%), and Quantum ESPRESSO matched VASP's PBEsol barriers to a mean of 0.01 eV (under 1%). The barriers' changes on switching also miss our mark. Eight are a mean of 0.7 eV (130%) from measured ones, which is worse than guessing no change. SrRuO₃'s screening length on BaTiO₃ is 2.1 and 3.4 times two measured ones. An electrode twice as thick moved two stacks' changes by 0.05 eV (14 and 10%). The four built-in voltages that we checked against measurements were a mean of 1.3 V (about 190%) off, and two had the wrong sign. These energies have no measured values to be checked against. Faces of nearly the same energy can have very different barriers, and the search can miss a lower one. Between HfO₂, Hf₀.₅Zr₀.₅O₂ and ZrO₂ on one electrode, beyond the usual shift between those films, 30% of the barriers differed by over 0.25 eV (14% of their mean), and the worst by 2.5 eV, which can reverse the change on switching. So such a difference may come from the face that was found, and not from the film or electrode.", "numerical_checks": {"polarised_upwards": "The relaxation took 7 DFT points, and left a largest force of 0.015 eV/Å. A single point with spin kept some moments, but changed the energy by under 0.005 eV a cell, which is too little to tell whether the stack is magnetic. A finer k-mesh moves PBEsol's barriers by up to 0.003 eV (0.1% of its gap), and the voltage across the film from 0.011 to 0.017 V.", "polarised_downwards": "The relaxation took 7 DFT points, and left a largest force of 0.018 eV/Å. A single point with spin ended with moments of up to 0.48 µB, on Ru, and an energy 0.006 eV a cell lower. A finer k-mesh moves PBEsol's barriers by up to 0.007 eV (0.2% of its gap), and the voltage across the film from -0.593 to -0.580 V (by 2%). Spin moves r²SCAN+rVV10's barriers by up to 0.017 eV (0.5% of its gap), and the voltage across the film from -0.626 to -0.639 V (by 2%)."}, "the_film's_bulk": {"lattice": "stress-free", "atoms_in_its_cell": 12, "that_cell's_r²SCAN+rVV10_edges_A": [5.636, 5.657, 4.96], "angles_deg": [90.0, 90.0, 119.9], "gaps_eV": {"r²SCAN+rVV10": 3.28, "PBEsol": 2.8, "LDA": 2.75, "RPBE": 2.94, "TASK": 3.93, "HSE06": 4.2}, "the_polar_phase's_r²SCAN+rVV10_polarisation_across_the_film_uC_per_cm2": 106.3, "its_PBEsol_optical_permittivity": 5.7}, "the_electrodes": {"crystal": "fcc Pt", "face": "Pt(111)", "r²SCAN+rVV10_bulk_a_b_c_A": [3.935, 3.935, 3.935], "principal_strains_to_fit_the_film_percent": [1.8, 1.3], "atomic_planes": 5, "atoms_in_its_first_plane": {"Pt": 4}}, "on_switching": {"about": "Each polarity has its own lowest interfaces, so these include any change in their bonding or registry, which a real electrode may not follow. The effective screening length is ε₀ times the barrier's change over the displacement field's, and is negative where that bonding outweighs the imperfect screening.", "the_bottom_electrode": {"electron_barrier_with_the_polarisation_pointing_away_less_towards_it_eV": {"r²SCAN+rVV10": -0.42, "PBEsol": -0.4, "LDA": -0.38, "RPBE": -0.4, "TASK": -0.44, "the_methods_agree_in_sign": "yes", "PBEsol_on_a_finer_k-mesh": -0.39, "r²SCAN+rVV10_with_spin": -0.42}, "r²SCAN+rVV10_effective_screening_length_A": -0.017}, "the_top_electrode": {"electron_barrier_with_the_polarisation_pointing_away_less_towards_it_eV": {"r²SCAN+rVV10": -0.23, "PBEsol": -0.21, "LDA": -0.19, "RPBE": -0.2, "TASK": -0.26, "the_methods_agree_in_sign": "yes", "PBEsol_on_a_finer_k-mesh": -0.21, "r²SCAN+rVV10_with_spin": -0.25}, "r²SCAN+rVV10_effective_screening_length_A": -0.009}, "built-in_voltage_as_the_top's_electron_barrier_less_the_bottom's_interpolated_to_no_displacement_field_V": {"r²SCAN+rVV10": -0.29, "PBEsol": -0.28, "LDA": -0.28, "RPBE": -0.28, "TASK": -0.37, "the_methods_agree_in_sign": "yes"}, "mean_of_the_two_electron_barriers_upwards_less_downwards_eV": {"r²SCAN+rVV10": -0.1, "PBEsol": -0.09, "LDA": -0.09, "RPBE": -0.1, "TASK": -0.09, "the_methods_agree_in_sign": "yes"}, "energy_polarised_upwards_less_downwards_J_per_m2": {"r²SCAN+rVV10": 1.39, "PBEsol": 1.36, "LDA": 1.39, "RPBE": 1.36, "the_methods_agree_in_sign": "yes", "PBEsol_on_a_finer_k-mesh": 1.36, "r²SCAN+rVV10_with_spin": 1.4}, "r²SCAN+rVV10_voltage_on_the_top_electrode_that_would_make_both_equally_stable_to_first_order_V": -0.64}, "what_the_change_does": {"about": "These are against the same capacitor with no change. The changed face was searched afresh, so they include any change in its reconstruction or registry, which can outweigh a small change's own effect.", "without_the_change": "It stays polar, with 102% of the bulk's polarisation across its middle.", "polarised_upwards": {"outcome": "It stays polar, with 100% of the bulk's polarisation across its middle.", "shift_of_the_top's_electron_barrier_eV": {"r²SCAN+rVV10": -0.37, "PBEsol": -0.36, "LDA": -0.35, "RPBE": -0.35, "TASK": -0.46, "the_methods_agree_in_sign": "yes"}}, "polarised_downwards": {"outcome": "It stays polar, with 103% of the bulk's polarisation across its middle.", "shift_of_the_top's_electron_barrier_eV": {"r²SCAN+rVV10": -0.25, "PBEsol": -0.24, "LDA": -0.23, "RPBE": -0.23, "TASK": -0.34, "the_methods_agree_in_sign": "yes"}}}, "polarised_upwards": {"outcome": "It stays polar, with 100% of the bulk's polarisation across its middle.", "between_the_outermost_cation_planes_A": 17.46, "barriers_at_the_bottom_and_top_eV": {"HSE06's edges on r²SCAN+rVV10's line-up": {"for_electrons": [2.16, 2.18], "for_holes": [2.04, 2.01]}, "r²SCAN+rVV10": {"for_electrons": [1.82, 1.85], "for_holes": [1.47, 1.44]}, "PBEsol": {"for_electrons": [1.51, 1.52], "for_holes": [1.29, 1.28]}, "LDA": {"for_electrons": [1.48, 1.47], "for_holes": [1.27, 1.28]}, "RPBE": {"for_electrons": [1.61, 1.63], "for_holes": [1.33, 1.32]}, "TASK": {"for_electrons": [2.3, 2.27], "for_holes": [1.63, 1.66]}, "PBEsol_on_a_finer_k-mesh": {"for_electrons": [1.51, 1.52], "for_holes": [1.29, 1.27]}}, "upward_field_in_the_film_MV_per_cm": {"r²SCAN+rVV10": 0.2, "PBEsol": 0.1, "LDA": 0.0, "RPBE": 0.1, "TASK": -0.2}, "r²SCAN+rVV10_in_the_middle": {"upward_polarisation_of_its_structure_at_no_field_uC_per_cm2": 106.5, "upward_displacement_field_uC_per_cm2": 106.5, "strain_across_the_film_percent": -0.1}, "r²SCAN+rVV10_cation_planes_from_the_bottom": {"height_A": [0.0, 2.51, 5.0, 7.48, 9.95, 12.43, 14.93, 17.46], "cations'_offset_above_their_layer's_anions_A": [0.43, 0.51, 0.51, 0.5, 0.5, 0.5, 0.52, 0.53], "that_offset_in_the_bulk_A": [0.5, 0.5, 0.5, 0.5, 0.5, 0.5, 0.5, 0.5], "states_at_the_Fermi_level_per_eV_and_cation": [0.02, 0.0033, 0.00038, 0.00012, 0.00016, 0.0015, 0.0076, 0.051], "cations'_mean_Bader_charge_e": [2.23, 2.23, 2.23, 2.23, 2.23, 2.23, 2.23, 2.13]}, "r²SCAN+rVV10_interfaces": {"bottom": {"outermost_cations_to_the_electrode's_first_plane_A": 2.57, "that_plane's_buckling_A": 0.39, "outermost_non-metals'_heights_beyond_those_cations_A": {"N": [0.31, 0.49, 0.5]}, "contacts_from_the_film_to_the_electrode": [{"pair": "N–Pt", "per_nm2": 10.9, "shortest_and_mean_A": [2.09, 2.12]}, {"pair": "Sc–Pt", "per_nm2": 14.5, "shortest_and_mean_A": [2.65, 3.31]}, {"pair": "Al–Pt", "per_nm2": 21.7, "shortest_and_mean_A": [3.01, 3.05]}], "Bader_charge_of_the_electrode's_nearer_half_e_per_nm2": 0.22, "outermost_non-metals'_mean_Bader_charges_e": {"N": -1.82}, "search": "PET-MAD relaxed 192 structures, and DFT tried 4. In J/m² over the chosen one they had 0.00, 0.01, 0.24, 0.23 in r²SCAN+rVV10, roughly, and 0.00, 0.07, 0.19, 0.21 on PET-MAD."}, "top": {"outermost_cations_to_the_electrode's_first_plane_A": 2.34, "that_plane's_buckling_A": 0.43, "outermost_non-metals'_heights_beyond_those_cations_A": {"N": [-0.67, -0.66, -0.27]}, "contacts_from_the_film_to_the_electrode": [{"pair": "N–Ru", "per_nm2": 3.6, "shortest_and_mean_A": [2.31, 2.31]}, {"pair": "Al–Ru", "per_nm2": 14.5, "shortest_and_mean_A": [2.56, 2.67]}, {"pair": "Sc–Ru", "per_nm2": 14.5, "shortest_and_mean_A": [2.63, 3.21]}], "Bader_charge_of_the_electrode's_nearer_half_e_per_nm2": -4.39, "outermost_non-metals'_mean_Bader_charges_e": {"N": -2.18}, "search": "PET-MAD relaxed 192 structures, and DFT tried 4. In J/m² over the chosen one they had 0.03, 0.03, 0.00, 0.15 in r²SCAN+rVV10, roughly, and -0.04, -0.03, 0.00, 0.25 on PET-MAD."}}, "r²SCAN+rVV10_structure": {"formula": "N24Sc8Al16Ru4Pt16", "cell_A": [[5.636, 0.0, 0.0], [-2.818, 4.905, 0.0], [1.257, -0.719, 31.304]], "atoms_x_y_z_A": "Pt 2.89 3.28 -4.87; Pt 4.20 0.86 -4.87; Pt 1.45 0.93 -4.85; Pt 0.03 3.34 -4.80; Pt 0.00 0.03 -2.82; Pt 1.52 2.61 -2.52; Pt -1.30 2.36 -2.51; Pt 2.65 0.01 -2.43; N 1.80 3.08 -0.50; N -1.02 1.88 -0.49; N 2.16 0.03 -0.31; Sc 0.00 0.03 -0.16; Al 0.06 3.26 0.08; Al 2.88 1.70 0.08; N 0.13 3.15 1.96; N 2.95 1.81 1.96; N 5.54 0.03 2.07; Sc 1.98 0.03 2.46; Al -0.90 1.69 2.53; Al 1.92 3.27 2.53; N -0.97 1.80 4.42; N 1.85 3.16 4.42; N 2.07 0.03 4.63; Sc 5.62 0.03 4.96; Al 0.07 3.25 5.01; Al 2.89 1.71 5.01; N 0.15 3.15 6.90; N 2.97 1.81 6.90; N 5.55 0.03 7.13; Sc 2.01 0.03 7.41; Al -0.90 1.72 7.51; Al 1.92 3.24 7.51; N -0.98 1.82 9.39; N 1.84 3.14 9.39; N 2.09 0.03 9.58; Sc -0.01 0.03 9.86; Al 0.07 3.26 10.00; Al 2.88 1.71 10.00; N 0.14 3.16 11.88; N 2.96 1.81 11.88; N 5.54 0.03 12.01; Sc 1.98 0.03 12.37; Al -0.89 1.70 12.46; Al 1.92 3.27 12.46; N -0.96 1.79 14.34; N 1.86 3.18 14.35; N 2.05 0.03 14.55; Al 2.89 1.71 14.92; Al 0.07 3.25 14.93; Sc -0.01 0.03 14.95; N 2.99 1.82 16.79; N 0.17 3.14 16.80; N 5.53 0.04 17.18; Sc 2.05 0.02 17.41; Al 1.93 3.21 17.47; Al -0.90 1.76 17.49; Ru 5.44 0.07 19.49; Ru 4.03 2.58 19.88; Ru 1.35 2.58 19.89; Ru 2.78 0.25 19.93; Pt -0.15 1.76 21.89; Pt -1.52 4.27 21.90; Pt 1.32 4.23 21.93; Pt 2.68 1.81 22.02; Pt -0.13 3.43 24.20; Pt 4.10 0.96 24.20; Pt 1.26 0.98 24.21; Pt 2.69 3.43 24.21"}}, "polarised_downwards": {"outcome": "It stays polar, with 103% of the bulk's polarisation across its middle.", "between_the_outermost_cation_planes_A": 17.48, "barriers_at_the_bottom_and_top_eV": {"HSE06's edges on r²SCAN+rVV10's line-up": {"for_electrons": [2.58, 1.95], "for_holes": [1.69, 2.32]}, "r²SCAN+rVV10": {"for_electrons": [2.24, 1.62], "for_holes": [1.12, 1.75]}, "PBEsol": {"for_electrons": [1.91, 1.31], "for_holes": [0.97, 1.56]}, "LDA": {"for_electrons": [1.85, 1.28], "for_holes": [0.97, 1.54]}, "RPBE": {"for_electrons": [2.01, 1.42], "for_holes": [1.01, 1.6]}, "TASK": {"for_electrons": [2.74, 2.01], "for_holes": [1.26, 1.99]}, "PBEsol_on_a_finer_k-mesh": {"for_electrons": [1.9, 1.32], "for_holes": [0.98, 1.56]}, "r²SCAN+rVV10_with_spin": {"for_electrons": [2.24, 1.6], "for_holes": [1.12, 1.76]}}, "upward_field_in_the_film_MV_per_cm": {"r²SCAN+rVV10": -3.6, "PBEsol": -3.4, "LDA": -3.3, "RPBE": -3.3, "TASK": -4.2}, "r²SCAN+rVV10_in_the_middle": {"upward_polarisation_of_its_structure_at_no_field_uC_per_cm2": -109.9, "upward_displacement_field_uC_per_cm2": -111.7, "strain_across_the_film_percent": 0.5}, "r²SCAN+rVV10_cation_planes_from_the_bottom": {"height_A": [0.0, 2.54, 5.03, 7.51, 10.01, 12.5, 14.99, 17.48], "cations'_offset_above_their_layer's_anions_A": [-0.58, -0.52, -0.52, -0.52, -0.53, -0.52, -0.52, -0.49], "that_offset_in_the_bulk_A": [-0.5, -0.5, -0.5, -0.5, -0.5, -0.5, -0.5, -0.5], "states_at_the_Fermi_level_per_eV_and_cation": [0.015, 0.0077, 0.00046, 0.00021, 4.3e-05, 0.00027, 0.0026, 0.028], "cations'_mean_Bader_charge_e": [2.18, 2.23, 2.23, 2.23, 2.23, 2.23, 2.23, 2.21]}, "r²SCAN+rVV10_interfaces": {"bottom": {"outermost_cations_to_the_electrode's_first_plane_A": 2.41, "that_plane's_buckling_A": 0.09, "outermost_non-metals'_heights_beyond_those_cations_A": {"N": [-0.63, -0.63, -0.47]}, "contacts_from_the_film_to_the_electrode": [{"pair": "Al–Pt", "per_nm2": 7.2, "shortest_and_mean_A": [2.52, 2.53]}, {"pair": "Sc–Pt", "per_nm2": 14.5, "shortest_and_mean_A": [2.69, 3.12]}], "Bader_charge_of_the_electrode's_nearer_half_e_per_nm2": -5.6, "outermost_non-metals'_mean_Bader_charges_e": {"N": -2.18}, "search": "PET-MAD relaxed 192 structures, and DFT tried 4. In J/m² over the chosen one they had 0.00, 0.02, 0.01, 0.26 in r²SCAN+rVV10, roughly, and 0.00, 0.01, 0.03, 0.30 on PET-MAD."}, "top": {"outermost_cations_to_the_electrode's_first_plane_A": 2.51, "that_plane's_buckling_A": 0.31, "outermost_non-metals'_heights_beyond_those_cations_A": {"N": [0.21, 0.48, 0.76]}, "contacts_from_the_film_to_the_electrode": [{"pair": "N–Ru", "per_nm2": 14.5, "shortest_and_mean_A": [2.03, 2.14]}, {"pair": "Sc–Ru", "per_nm2": 14.5, "shortest_and_mean_A": [2.68, 3.11]}, {"pair": "Al–Ru", "per_nm2": 21.7, "shortest_and_mean_A": [2.89, 3.07]}], "Bader_charge_of_the_electrode's_nearer_half_e_per_nm2": 2.12, "outermost_non-metals'_mean_Bader_charges_e": {"N": -1.9}, "search": "PET-MAD relaxed 192 structures, and DFT tried 3. In J/m² over the chosen one they had 0.00, 0.12, 0.29 in r²SCAN+rVV10, roughly, and 0.00, 0.05, 0.29 on PET-MAD."}}, "r²SCAN+rVV10_structure": {"formula": "N24Sc8Al16Pt16Ru4", "cell_A": [[5.636, 0.0, 0.0], [-2.818, 4.905, 0.0], [0.441, 1.07, 31.371]], "atoms_x_y_z_A": "Pt 1.08 3.96 -7.00; Pt -1.71 3.98 -6.97; Pt -0.30 1.49 -6.96; Pt 2.51 1.51 -6.94; Pt 1.14 0.72 -4.73; Pt -0.27 3.15 -4.72; Pt 3.97 0.69 -4.71; Pt 2.56 3.17 -4.71; Pt -0.27 4.79 -2.46; Pt 2.58 4.78 -2.41; Pt 1.15 2.32 -2.40; Pt 3.97 2.35 -2.38; Sc 0.87 4.90 -0.03; Al 3.76 3.22 0.00; Al 0.94 1.66 0.02; N -2.67 4.89 0.47; N 2.73 1.76 0.63; N -0.09 3.13 0.63; Al 2.80 1.66 2.51; Al -0.02 3.23 2.51; Sc -2.78 4.89 2.61; N 0.77 4.90 2.97; N 1.01 1.77 3.11; N 3.83 3.11 3.12; Al 3.76 3.21 4.99; Al 0.94 1.67 4.99; Sc 0.86 4.90 5.11; N -2.68 4.90 5.42; N 2.71 1.78 5.61; N -0.11 3.11 5.61; Al 2.79 1.68 7.49; Al -0.03 3.21 7.49; Sc -2.76 4.90 7.57; N 0.78 4.90 7.90; N 3.84 3.11 8.11; N 1.02 1.77 8.11; Al 0.94 1.67 9.98; Al 3.76 3.22 9.99; Sc 0.86 4.90 10.05; N -2.69 4.90 10.41; N 2.72 1.77 10.60; N -0.10 3.12 10.60; Al 2.79 1.67 12.47; Al -0.02 3.22 12.47; Sc -2.78 4.90 12.56; N 0.78 4.90 12.93; N 3.83 3.12 13.06; N 1.01 1.78 13.09; Al 3.76 3.22 14.93; Al 0.94 1.67 14.96; Sc 0.86 4.89 15.09; N -2.67 4.89 15.39; N 2.73 1.80 15.57; N -0.13 3.09 15.58; Al 2.82 1.67 17.44; Al -0.03 3.21 17.44; Sc 0.06 0.00 17.56; N 0.76 4.88 17.69; N 1.06 1.79 17.96; N 3.88 3.05 18.24; Ru 0.80 4.70 19.78; Ru 1.23 1.79 19.99; Ru 3.15 4.06 20.08; Ru 4.42 2.01 20.09; Pt 2.87 0.98 22.07; Pt 1.48 3.40 22.09; Pt 0.07 0.89 22.13; Pt -1.24 3.42 22.26"}}, "notes_on_the_results": {"doubts": ["With the film polarised downwards, the top electrode's plane 1, counted from the film, rearranged, with atoms 0.4 Å (rms) from its crystal's sites."]}, "run_times": ["r²SCAN+rVV10 relaxation of the film's bulk crystal in VASP (12 atoms): 1,844 s on 32 vCPUs (AMD EPYC).", "r²SCAN+rVV10, PBEsol, LDA, RPBE, TASK band edges of the film's bulk crystal in VASP (12 atoms): 82 s on 32 vCPUs (Intel Xeon).", "HSE06 band edges of the film's bulk crystal in VASP (12 atoms): 927 s on 32 vCPUs (AMD EPYC).", "r²SCAN+rVV10 Berry phases and PBEsol optical permittivity of the film's bulk crystal in VASP (12 atoms): 672 s on 32 vCPUs (AMD EPYC).", "r²SCAN+rVV10 relaxation of an electrode's bulk crystal in VASP (4 atoms): 309 s on 16 vCPUs (AMD EPYC).", "search for an interface's structure with the learned potential PET-MAD, 4 runs (44 atoms): 216 to 263 s each on 32 vCPUs (AMD EPYC, Intel Xeon).", "first relaxation of a capacitor with the learned potential PET-MAD, 17 runs (56 to 68 atoms): 11 to 23 s each on 8 vCPUs (AMD EPYC, Intel Xeon).", "r²SCAN+rVV10 relaxation of a capacitor in VASP, with steps from PET-MAD, 17 runs (56 to 68 atoms): 666 to 2,396 s each on 32 vCPUs (AMD EPYC, Intel Xeon).", "r²SCAN+rVV10 single point of a capacitor in VASP, with Bader charges by critic2, 3 runs (68 atoms): 383 to 491 s each on 32 vCPUs (AMD EPYC).", "PBEsol, LDA, RPBE single points of a capacitor in VASP, 3 runs (68 atoms): 378 to 465 s each on 32 vCPUs (AMD EPYC, Intel Xeon).", "PBEsol single point of a capacitor in VASP, 3 runs (68 atoms): 316 to 540 s each on 32 vCPUs (AMD EPYC, Intel Xeon).", "r²SCAN+rVV10 single point of a capacitor with spin in VASP, 3 runs (68 atoms): 1,112 to 1,342 s each on 32 vCPUs (AMD EPYC).", "TASK single point of a capacitor in VASP, 3 runs (68 atoms): 407 to 440 s each on 32 vCPUs (AMD EPYC, Intel Xeon).", "r²SCAN+rVV10 band edges and Berry phase of a crystal that repeats the film's middle in VASP, 3 runs (12 atoms): 76 to 129 s each on 32 vCPUs (AMD EPYC)."]}